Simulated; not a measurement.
{"formula": "BaSr3Au", "space_group": "Pm-3m", "property": "electric field gradients and quadrupole couplings", "method": {"name": "r²SCAN", "program": "dft", "known_error": "In our tests on 74 crystals, 83 quadrupole couplings of various elements lay typically 10% from the measured ones, and within 25% four times in five, though small ones can be far off."}, "notes": ["The gradients are for atoms at rest. Vzz is the tensor's principal value of largest size. A coupling is the size of eQVzz/h, for the isotope's tabulated quadrupole moment Q (Stone, IAEA, INDC(NDS)-0833, 2021).", "Spin–orbit coupling is left out, which can move the gradients at and beside Au. In our tests it moved some heavy elements' by next to nothing, and Bi's in Bi₂Se₃ by over half."], "structure": {"cell": {"a": 6.254}, "sites": [["Ba", "1a", 0, 0, 0], ["Sr", "3c", 0, 0.5, 0.5], ["Au", "1b", 0.5, 0.5, 0.5]], "relaxed_in": "r²SCAN", "starting_structure": "a calculated one from the Alexandria database"}, "values": {"sites": {"Ba": {"Vzz_1e21_V_per_m2": 0.0}, "Sr": {"Vzz_1e21_V_per_m2": -6.44, "asymmetry": 0.0, "Vzz_axis": "along ⟨100⟩ (towards a neighbouring Au)", "isotope": "87Sr", "quadrupole_coupling_size_MHz": 47.5, "highest_NQR_line_MHz": 7.92}, "Au": {"Vzz_1e21_V_per_m2": 0.0}}}, "ground_state": {"method": "r²SCAN", "program": "dft", "energy_above_hull_meV_per_atom": 8, "magnetic_order": "none"}, "notes_on_the_results": {"notes": ["Among the atoms of Sr, Vzz lies along 3 different directions."]}, "run_times": {"this_property": ["r²SCAN single point with electric field gradients, 2 runs (5 atoms): 9 s (864 k-points) and 17 s (13×13×13 k-mesh) on 4 vCPUs (AMD EPYC)."]}}